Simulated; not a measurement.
{"formula": "Rb2SeS", "space_group": "Cmcm", "property": "spin–orbit splittings at the band edges", "method": {"name": "r²SCAN with spin–orbit coupling", "program": "dft", "known_error": "In our tests on 11 semiconductors with no atom heavier than tellurium, r²SCAN's split-off energies were typically 5% under the measured ones (in Carrier and Wei, arXiv:cond-mat/0403409), while its gaps are usually too narrow, and its spin splittings have had only one test against measurement (Sakano et al., arXiv:1205.3005)."}, "notes": ["The bands, and so the gap, were made self-consistent with spin–orbit coupling, with no atom moved.", "The crystal has an inversion, which with time reversal keeps every level twofold, so no band's spins are split.", "Coordinates of k are in the reciprocal axes of the conventional cell.", "The remaining notes are on the crystal's structure and ground state.", "The gap in r²SCAN+rVV10 is typically 20 to 30% too narrow, by our tests."], "values": {"r²SCAN_gap_without_the_coupling_eV": 1.35, "r²SCAN_gap_with_the_coupling_eV": 1.35, "valence_top_at": "zone-boundary point k = (0, 1, 0)", "conduction_bottom_at": "zone-boundary point k = (0, 1, 0)", "valence_spin_splitting_meV": 0, "valence_spin_splitting_coefficient_α_eV_Å": 0, "conduction_spin_splitting_meV": 0, "conduction_spin_splitting_coefficient_α_eV_Å": 0}, "structure": {"cell": {"a": 4.615, "b": 13.523, "c": 8.649}, "sites": [["Rb", "8f", 0, 0.1256, -0.0035], ["Se", "4c", 0, 0.517, 0.25], ["S", "4c", 0, 0.6853, 0.25]], "relaxed_in": "r²SCAN+rVV10", "starting_structure": "a calculated one from the Alexandria database"}, "ground_state": {"method": "r²SCAN+rVV10", "program": "dft", "energy_above_hull_meV_per_atom": 31, "magnetic_order": "none"}, "notes_on_the_results": {"notes": ["Without the coupling, neither edge is a threefold level that lies clear of the other bands, so no split-off energy is given."]}, "run_times": {"this_property": ["r²SCAN single point, 2 runs (8 atoms): 5 s (45 k-points) and 9 s (144 k-points) on 4 vCPUs (AMD EPYC).", "r²SCAN single point with band energies, 2 runs (8 atoms, 45 k-points): 6 s (bands at 24 k-points) and 12 s (bands at 82 k-points) on 4 vCPUs.", "r²SCAN+SOC single point with band energies (8 atoms, 45 k-points, with a search for the band edges over many further k-points): 14 s on 16 vCPUs (Intel Xeon).", "Together these used 5.9 vCPU-minutes."]}}